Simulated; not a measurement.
{"material": "amorphous La₆₁Si₂₂Al₁₁Zr₆ oxide", "family": "amorphous high-κ oxides", "design": {"base": "La", "second": "Si", "second_percent": 22, "third": "Al", "third_percent": 11, "fourth": "Zr", "fourth_percent": 6, "nitrogen": 0}, "nominal_atomic_percent": {"Al": 4.17, "La": 23.11, "O": 62.12, "Si": 8.33, "Zr": 2.27}, "method": "One cell of this glass, which learned potentials quenched from the melt and DFT then relaxed. One cell's values scatter about the glass's. Springs kept the hot anions from pairing. So fast a quench leaves more disorder than a real glass has, and the composition may really crystallise or unmix. VASP then calculated the cells in r²SCAN+rVV10 at one k-point, without spin. A cell counts as relaxed if no force is over 0.15 eV/Å. A learned potential proposes how the ions follow a strain or a field, and directions in which it slides are pinned. That can leave one cell's modulus a fifth too high. The moduli are Voigt's averages, an upper bound. Neighbours are counted within 1.32 times the cation's usual distance to its three nearest anions, and their means are over the cations. The mean bond length averages each kind of bond's median. The formation energy is from the elements' crystals and molecules, whose runs had their own cutoff and k-meshes, with no correction. The electrons' responses are plain r²SCAN's. The spectrum is of independent electrons on a finer mesh, with the empty bands raised by HSE06's shift. Tauc's line is fitted where α is 30,000 to 200,000 per cm, and no gap is given where it ends well below the cells' lowest transitions. The index is at 633 nm, from ε∞ in a finite field, with that spectrum's dispersion.", "check_against_measurements": {"summary": "Against measurements on dense films and bulk glasses of oxides and oxynitrides, this method's mean error, and its root-mean-square error in a change, were: density 1% low and 5% (45 cases); Young's modulus 18% low and 21% (29 cases); index 1% high and 3% (34 cases); dielectric constant κ 3% low and 37% (76 cases); Tauc gap 13% low and 23% (31 cases, and 1 with no value). Over amorphous materials of all sorts, they were 1% high and 2% for 50 bond lengths, and 1% high and 13% for 53 coordination numbers. No formation energy or thermal conductivity was compared.", "properties": {"density": {"bar": "met", "least_change_taken_as_resolved": "12%"}, "Young's modulus": {"bar": "missed, with an error in a change of 21% (23% among films), against a bar of 11% and 64% for predicting no change", "least_change_taken_as_resolved": "26%"}, "refractive index": {"bar": "missed, with an error in a change of 4.1% among films, against a bar of 3.5% and 19% for predicting no change", "least_change_taken_as_resolved": "7%"}, "dielectric constant κ": {"bar": "missed, with an error in a change of 37% (45% among films), against a bar of 15% and 90% for predicting no change", "least_change_taken_as_resolved": "57%"}, "Tauc gap": {"bar": "missed, with an error in a change of 23%, against a bar of 9% and 39% for predicting no change", "least_change_taken_as_resolved": "26%"}, "mean bond length": {"bar": "missed, with an error in a change of 2.7% among films, against a bar of 2% and 22% for predicting no change", "least_change_taken_as_resolved": "4%"}, "mean coordination number": {"bar": "missed, with an error in a change of 13% (15% among films), against a bar of 10% and 69% for predicting no change", "least_change_taken_as_resolved": "17%"}}}, "known_limit": "In the comparison with measurements, five of nine films with much La or Zr had a calculated κ of 1.6 to 1.8 times the measured one, though two of LaLuO₃ had a third too little. So a rise in κ that comes from adding either may not be real.", "atoms_in_the_cell": {"Al": 4, "La": 22, "O": 61, "Si": 8, "Zr": 3}, "density_g_per_cm3": 5.345, "youngs_modulus_gpa": 85.201, "mean_coordination": 6.081, "mean_bond_length_angstrom": 2.302, "formation_energy_ev_per_atom": -3.552, "static_dielectric_constant": 18.68, "refractive_index": 1.944, "tauc_gap_ev": 5.408, "bulk_modulus_gpa": 89.439, "shear_modulus_gpa": 31.762, "electronic_dielectric_constant": 3.68, "hse06_gap_between_levels_at_gamma_ev": 5.132, "failures": [], "structure_from_the_learned_potential": {"cubic_cell_side_angstrom": 11.326, "positions_angstrom": {"Al": [[11.018, 4.212, 1.458], [9.96, 4.546, 5.996], [0.404, 10.227, 5.339], [5.073, 5.645, 8.644]], "La": [[4.184, 3.193, 5.87], [2.54, 2.212, 2.281], [7.91, 10.332, 0.242], [1.451, 7.038, 3.626], [5.244, 8.409, 2.468], [5.089, 3.367, 10.769], [6.316, 0.742, 3.574], [5.14, 4.867, 2.896], [2.254, 9.868, 1.196], [8.932, 9.297, 3.98], [8.259, 2.972, 1.051], [1.659, 3.452, 9.078], [1.036, 6.728, 7.177], [9.413, 9.426, 8.159], [6.302, 9.863, 6.567], [7.185, 6.145, 5.935], [9.555, 1.258, 5.816], [4.949, 8.88, 9.778], [2.701, 6.173, 0.22], [1.857, 11.181, 8.067], [10.401, 7.854, 0.802], [9.791, 5.131, 9.378]], "O": [[11.043, 3.105, 5.614], [5.451, 7.713, 4.997], [0.397, 5.38, 5.159], [1.928, 4.051, 6.832], [0.767, 5.548, 9.284], [3.112, 9.122, 3.653], [4.726, 10.85, 4.937], [4.532, 10.838, 8.156], [3.902, 8.226, 0.492], [3.626, 6.474, 2.534], [8.564, 6.309, 10.984], [1.113, 0.373, 1.851], [9.993, 5.872, 7.17], [8.831, 1.014, 8.274], [8.117, 8.368, 6.136], [2.073, 10.848, 5.455], [8.156, 3.164, 9.874], [7.022, 9.96, 2.691], [2.194, 3.409, 4.363], [0.075, 2.705, 2.254], [9.69, 7.204, 3.057], [3.777, 1.449, 0.033], [10.483, 3.602, 11.187], [5.851, 1.535, 6.892], [9.549, 9.261, 10.363], [2.956, 6.513, 5.64], [9.678, 10.1, 1.805], [6.461, 5.048, 0.693], [9.444, 1.042, 0.284], [7.141, 9.555, 8.738], [9.396, 4.784, 2.101], [8.548, 3.488, 6.679], [8.709, 1.589, 2.982], [10.686, 11.108, 4.181], [7.245, 6.227, 3.243], [0.648, 8.829, 8.444], [1.111, 8.032, 11.001], [0.741, 8.581, 2.208], [6.237, 1.519, 1.062], [5.474, 4.841, 5.209], [3.475, 1.873, 8.069], [0.703, 5.628, 1.46], [6.735, 7.903, 0.582], [5.501, 10.603, 11.227], [0.652, 1.127, 9.546], [7.808, 11.132, 5.306], [3.578, 4.016, 1.079], [11.02, 10.949, 6.823], [3.629, 8.939, 6.308], [0.309, 8.497, 5.343], [6.034, 6.477, 9.874], [10.738, 3.206, 8.491], [3.761, 4.831, 9.494], [4.285, 11.322, 2.109], [6.082, 4.306, 8.074], [5.875, 1.605, 9.358], [4.731, 2.594, 3.646], [5.011, 6.899, 7.383], [8.998, 5.132, 4.657], [2.488, 9.956, 9.951], [2.877, 7.524, 9.099]], "Si": [[4.898, 1.069, 8.185], [1.735, 8.541, 9.617], [8.831, 5.848, 3.21], [1.113, 3.938, 5.414], [4.927, 0.537, 0.714], [3.377, 9.976, 4.991], [4.218, 7.405, 6.012], [6.976, 6.436, 11.246]], "Zr": [[7.36, 2.659, 8.102], [10.484, 0.665, 2.217], [10.107, 1.786, 9.736]]}}, "structure_relaxed_by_dft": {"cubic_cell_side_angstrom": 11.295, "positions_angstrom": {"Al": [[10.985, 4.201, 1.441], [9.935, 4.545, 5.969], [0.414, 10.201, 5.329], [5.058, 5.638, 8.618]], "La": [[4.172, 3.221, 5.874], [2.545, 2.198, 2.291], [7.899, 10.291, 0.219], [1.453, 7.012, 3.612], [5.246, 8.399, 2.475], [5.054, 3.357, 10.73], [6.298, 0.75, 3.574], [5.121, 4.842, 2.887], [2.253, 9.851, 1.178], [8.908, 9.271, 3.971], [8.234, 2.952, 1.039], [1.643, 3.46, 9.08], [1.031, 6.727, 7.157], [9.381, 9.373, 8.113], [6.273, 9.83, 6.551], [7.188, 6.111, 5.947], [9.527, 1.259, 5.81], [4.952, 8.846, 9.753], [2.692, 6.162, 0.217], [1.859, 11.151, 8.048], [10.379, 7.812, 0.801], [9.755, 5.12, 9.326]], "O": [[11.011, 3.085, 5.585], [5.44, 7.712, 4.985], [0.37, 5.366, 5.168], [1.92, 4.02, 6.826], [0.739, 5.566, 9.275], [3.094, 9.089, 3.639], [4.722, 10.816, 4.913], [4.51, 10.796, 8.127], [3.903, 8.206, 0.498], [3.612, 6.44, 2.532], [8.554, 6.274, 10.952], [1.119, 0.37, 1.888], [9.906, 5.896, 7.138], [8.803, 1.014, 8.252], [8.104, 8.341, 6.137], [2.074, 10.854, 5.435], [8.125, 3.152, 9.855], [7.001, 9.942, 2.692], [2.191, 3.425, 4.34], [0.051, 2.693, 2.242], [9.68, 7.182, 3.065], [3.753, 1.433, 0.029], [10.494, 3.569, 11.126], [5.826, 1.534, 6.859], [9.532, 9.185, 10.319], [2.957, 6.466, 5.651], [9.658, 10.049, 1.787], [6.445, 5.019, 0.702], [9.425, 1.028, 0.282], [7.118, 9.521, 8.727], [9.36, 4.782, 2.064], [8.518, 3.496, 6.66], [8.673, 1.577, 2.974], [10.654, 11.063, 4.173], [7.215, 6.229, 3.225], [0.658, 8.812, 8.406], [1.109, 8.016, 10.968], [0.757, 8.55, 2.199], [6.21, 1.539, 1.066], [5.461, 4.851, 5.191], [3.446, 1.875, 8.047], [0.701, 5.618, 1.461], [6.738, 7.883, 0.585], [5.503, 10.575, 11.193], [0.668, 1.148, 9.52], [7.793, 11.091, 5.311], [3.52, 3.996, 1.048], [10.994, 10.921, 6.808], [3.592, 8.914, 6.293], [0.346, 8.468, 5.358], [6.016, 6.453, 9.856], [10.705, 3.202, 8.427], [3.739, 4.826, 9.463], [4.277, 11.273, 2.109], [6.056, 4.304, 8.03], [5.849, 1.601, 9.332], [4.717, 2.587, 3.653], [5.021, 6.91, 7.378], [8.959, 5.092, 4.627], [2.497, 9.935, 9.928], [2.879, 7.496, 9.057]], "Si": [[4.872, 1.065, 8.153], [1.744, 8.52, 9.586], [8.799, 5.832, 3.193], [1.108, 3.923, 5.405], [4.915, 0.536, 0.713], [3.364, 9.952, 4.974], [4.212, 7.386, 6.005], [6.967, 6.41, 11.221]], "Zr": [[7.335, 2.638, 8.074], [10.455, 0.66, 2.214], [10.088, 1.795, 9.707]]}}, "run_times": ["melt and quench on the learned potential PET-MAD-S 1.6 (with VASP's single points, to correct its pressure), 6 runs (98 to 103 atoms): 5,655 to 12,151 s each on 4 vCPUs (AMD EPYC).", "r²SCAN+rVV10 relaxation in VASP, 6 runs (98 to 103 atoms): 448 to 1,711 s each on 16 vCPUs (AMD EPYC, Intel Xeon).", "r²SCAN response to a field in VASP, 4 runs (98 to 103 atoms): 1,521 to 3,302 s each on 16 vCPUs (AMD EPYC, Intel Xeon).", "r²SCAN+rVV10 force constants in VASP, 4 runs (98 to 103 atoms): 869 to 1,767 s each on 16 vCPUs (AMD EPYC, Intel Xeon).", "r²SCAN+rVV10 elastic constants in VASP, 6 runs (98 to 103 atoms): 1,335 to 2,630 s each on 16 vCPUs (AMD EPYC, Intel Xeon).", "HSE06 levels in VASP, 4 runs (98 to 103 atoms): 323 to 370 s each on 16 vCPUs (AMD EPYC, Intel Xeon).", "r²SCAN optical spectrum in VASP, 4 runs (98 to 103 atoms): 771 to 1,833 s each on 16 vCPUs (AMD EPYC, Intel Xeon).", "r²SCAN response to a field in VASP (again, by damped steps, as the Born charges had missed their sum rule) (100 atoms): 3,959 s on 16 vCPUs (AMD EPYC)."]}